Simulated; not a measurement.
{"formula": "Y2AgCuO4", "space_group": "P-6m2", "property": "surface energy and band edges", "of": {"face": "(1 0 -1 1)", "terminations": ["O (out of CuO), with Y at 1.24 Å beneath it as cut", "O, with Cu (out of CuO) at 0.45 Å and Y at 0.73 Å beneath it as cut"]}, "method": {"name": "r²SCAN on a slab", "program": "dft"}, "notes": ["The cut isn't flat, but goes round some atoms.", "The cut breaks 9.3 Y–O (2.28 Å) and 2.3 Ag–O (2.06 Å) bonds per nm², for the two new faces together.", "The slab's two sides differ, so its energy and stress are their means, and any pair of numbers is in the order of the terminations.", "The slab is bare and stoichiometric. A learned potential (PET-OMat) chose its cut.", "The remaining notes are on the crystal's structure and ground state.", "r²SCAN binds monovalent Cu in oxides too weakly against divalent Cu and the metal, by about 0.1 eV for each Cu atom in our test against measurement. So it makes Cu₂O unstable against CuO and Cu, though the real one is stable.", "r²SCAN puts Cu's and Ag's filled d levels too high, so such a compound's gap is typically 0.8 to 1.5 eV too narrow, and can close."], "caution": "Some of these results are doubtful; see the notes after them.", "values": {"mean_surface_energy_J_per_m2": null, "ionisation_energy_eV": null, "electron_affinity_eV": null}, "structure": {"cell": {"a": 3.518, "c": 11.87}, "sites": [["Ag", "1a", 0, 0, 0], ["Y", "2h", "1/3", "2/3", 0.2607], ["Cu", "1f", "2/3", "1/3", 0.5], ["O", "2g", 0, 0, 0.1734], ["O", "2i", "2/3", "1/3", 0.3476]], "relaxed_in": "r²SCAN", "starting_structure": "a calculated one from the Open Quantum Materials Database", "slab": {"atoms": 48, "thickness_A": 17.7, "surface_cell": {"a": 3.52, "b": 12.38, "gamma": 81.8}}}, "ground_state": {"method": "r²SCAN", "program": "dft", "energy_above_hull_meV_per_atom": 76, "magnetic_order": "none"}, "notes_on_the_results": {"notes": ["As cut, the slab has an electric field inside, from a polar cut or from charge that passes between its sides, and it wasn't relaxed. Another termination of this face needn't have one. Such a field tilts a slab's levels, and makes its energy depend on its thickness. So its figures are unreliable, and none is given as a value."], "on_the_method": {"known_error": "None applies, since it gives no value."}}, "run_times": {"this_property": ["The learned potential PET-OMat, first guess at the structure, which DFT may not use (8 atoms): 10 s on 4 vCPUs (AMD EPYC).", "The learned potential PET-OMat, screening and relaxations of candidate slabs, 3 runs (at most 128 atoms): from 35 s (1 face) to 11 min (13 faces) on 16 vCPUs (AMD EPYC), summing to 14 min.", "r²SCAN single point, 9 runs (cell with vacuum): from 11 s (64 atoms, 2 k-points) to 2.6 min (48 atoms, 80 k-points) on 16 vCPUs (AMD EPYC), summing to 7.2 min.", "r²SCAN single point, 9 runs: from 13 s (8 atoms, 96 k-points) to 2.9 min (8 atoms, 1,760 k-points) on 4 vCPUs (AMD EPYC), summing to 6.1 min.", "r²SCAN relaxation in a fixed cell, 5 runs (cell with vacuum): from 21 s (32 atoms, 10 k-points, 5 steps) to 76 s (96 atoms, 6 k-points, 5 steps) on 16 vCPUs (AMD EPYC), summing to 3.7 min.", "r²SCAN relaxation in a fixed cell (16 atoms, 15 k-points, cell with vacuum, 5 steps): 26 s on 4 vCPUs (AMD EPYC).", "r²SCAN single point with band energies, 3 runs (cell with vacuum): from 43 s (32 atoms, 40 k-points, bands at 28 k-points) to 2.8 min (96 atoms, 6 k-points, bands at 17 k-points) on 16 vCPUs (AMD EPYC), summing to 4.2 min.", "r²SCAN single point with band energies, 2 runs (8 atoms, bands at 1 k-point): 7 s (98 k-points) and 7 s (72 k-points) on 4 vCPUs (AMD EPYC).", "HSE06 single point with band energies (8 atoms, 98 k-points, bands at 3 k-points): 17 s on 16 vCPUs (AMD EPYC).", "HSE06 single point, 3 runs (cell with vacuum): from 23 s (16 atoms, 15 k-points) to 90 s (32 atoms, 8 k-points) on 16 vCPUs (AMD EPYC), summing to 3.0 min.", "Together these used 9.1 vCPU-hours.", "These runs were for 4 cuts of its faces together."]}}